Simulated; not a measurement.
{"formula": "Ti2O3", "space_group": "P-1", "property": "refractive index and optical absorption", "method": {"name": "r²SCAN+U by independent particles, moved to HSE06's gap, without excitons, local fields, phonons or spin–orbit coupling", "program": "dft", "known_error": "We have no test on magnets, and in our tests on 54 other crystals with direct gaps over 1.2 eV, it missed the refractive index measured below the gap by 3% on average."}, "notes": ["In a magnet one shift for all transitions is crude, and those within an ion's own shell, which colour many such crystals, are missing.", "HSE06 can hold up moments and open a false gap in a compound that is really a metal, as many with one d electron or a mixed valence are.", "The onsets share the error of HSE06's gap. In our tests on seven magnetic oxides of Ti or V, HSE06's gap was 0.9 to 2.2 eV wider than the measured one.", "The remaining notes are on the crystal's structure and ground state.", "A real form can lie above another if it is made at high pressure or temperature. DFT can also misrank two forms, as r²SCAN puts rutile above anatase, and hcp Co above bcc.", "A non-collinear magnetic order, of which none was calculated, may be lower.", "r²SCAN+U can choose the wrong magnetic order, or give one to a crystal that really has none.", "A U can give moments to a compound with one d electron that really has none, as it does the metal SrVO₃, and VO₂, whose ions really pair.", "With a U, an order of the d orbitals can distort a crystal far more than it really does."], "values": {"refractive_index_at_long_wavelengths": 2.42, "electronic_permittivity": 5.84, "refractive_index_at_589_nm": 2.86, "refractive_index_at_589_nm_by_polarisation": {"at 58° from a": 2.62, "at 41° from a": 2.88, "at 27° from c": 3.05}, "birefringence_at_long_wavelengths": 0.1, "birefringence_at_589_nm": 0.431, "abbe_number": null, "onset_of_direct_absorption_at_1_per_μm_eV": 1.76, "onset_above_band_gap_eV": 0.07, "onset_of_direct_absorption_at_10_per_μm_eV": 2.07, "direct_absorption_at_589_nm_per_μm": 12, "efficiency_of_an_ideal_solar_cell_0.5_μm_thick_by_direct_absorption_percent": 26.7}, "measured": ["Measured on Ti2O3 (R-3c): electronic permittivity 27.7 (along c, IR reflectance oscillator fit).", "Measured on Ti2O3 (R-3c): electronic permittivity 31.2 (in the basal plane, IR reflectance oscillator fit)."], "structure": {"cell": {"a": 5.15, "b": 5.218, "c": 5.5, "alpha": 118.08, "beta": 90.31, "gamma": 119.2}, "sites": [["Ti", "2i", 0.1432, 0.2901, 0.4471], ["Ti", "2i", 0.3527, 0.7088, 0.056], ["O", "2i", 0.0566, 0.7962, 0.2407], ["O", "2i", 0.2419, 0.8115, 0.7491], ["O", "2i", 0.4601, 0.5027, 0.2542]], "relaxed_in": "r²SCAN+U (U = 1.4 eV on Ti)", "starting_structure": "a measured one from the Crystallography Open Database"}, "ground_state": {"method": "r²SCAN+U", "program": "dft", "energy_above_hull_meV_per_atom": 11, "magnetic_order": "antiferromagnetic"}, "notes_on_the_results": {"notes": ["Every transition is moved up by 0.84 eV, which makes the least direct gap 1.73 eV, as in HSE06. The band gap in HSE06 is 1.69 eV, and without phonons nothing is absorbed between the two.", "The transition across r²SCAN+U's least direct gap is weak: its Kane energy 2|p|²/m is 0.02 eV, as a mean over polarisations. No transition at that point up to 3.0 eV higher has a mean Kane energy of 1 eV.", "Some polarisation reaches 1 per μm at 1.73 eV, and at 1.86 eV all of them do, a spread of 0.13 eV.", "Up to 9 eV, the mean ε₂, smoothed, has peaks of 3.8 at 2.9 eV, 1.4 at 4.9 eV and 4.8 at 6.9 eV.", "Light of 589 nm lies above the direct gap, so the index there is the real part of a complex one, which we haven't tested and which can change fast with the wavelength. The mean index doesn't rise from 656 nm to 486, where it is 2.89 and 2.66, so it has no Abbe number.", "Sunlight (AM1.5G) offers 22.7 mA/cm² above the band gap of 1.69 eV, of which a film 500 nm thick on a mirror, with no reflection at its front, absorbs 20.8. With only the radiative loss of a perfect absorber with that gap, a film's efficiency would be 26.7%.", "The remaining notes are on the crystal's structure and ground state.", "The crystal's structure is within 0.1 Å of space group C2/c.", "The crystal's relaxation began in space group R-3c with 10 atoms in the primitive cell, and didn't keep that symmetry.", "The crystal lies 11 meV per atom above another structure of this formula, one from OQMD in space group Immm."]}, "run_times": {"this_property": ["HSE06 single point with band energies (20 atoms, 32 k-points, bands at 3 k-points, spin-polarised): 6.6 min on 16 vCPUs (AMD EPYC).", "r²SCAN+U single point with independent-particle optics, 2 runs (20 atoms, 256 k-points, spin-polarised): 2.6 min (1 k-point for the optics, 65 empty bands) and 44 min (92 empty bands) on 16 vCPUs (Intel Xeon).", "Together these used 14 vCPU-hours."]}}